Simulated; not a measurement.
{"formula": "La2AuGa3Al4", "space_group": "P-4m2", "property": "electric field gradients and quadrupole couplings", "method": {"name": "r²SCAN", "program": "dft", "known_error": "These runs use's own PAW data, which differ from the ground state's."}, "notes": ["The gradients are for atoms at rest. Vzz is the tensor's principal value of largest size. A coupling is the size of eQVzz/h, for the isotope's tabulated quadrupole moment Q (Stone, IAEA, INDC(NDS)-0833, 2021). A site's number counts its element's sites in the structure's order.", "Spin–orbit coupling is left out, which can move the gradients at and beside Au. In our tests it moved some heavy elements' by next to nothing, and Bi's in Bi₂Se₃ by over half."], "caution": "Some of these results are doubtful; see the notes after them.", "structure": {"cell": {"a": 4.372, "c": 10.693}, "sites": [["La", "2g", 0, 0.5, 0.2479], ["Au", "1a", 0, 0, 0], ["Ga", "1b", 0.5, 0.5, 0], ["Ga", "2g", 0, 0.5, 0.6363], ["Al", "1c", 0.5, 0.5, 0.5], ["Al", "1d", 0, 0, 0.5], ["Al", "2g", 0, 0.5, 0.8725]], "relaxed_in": "r²SCAN", "starting_structure": "a calculated one from the Alexandria database"}, "values": {"sites": {"La": {"Vzz_1e21_V_per_m2": -3.13, "asymmetry": 0.71, "isotope": "139La", "quadrupole_coupling_size_MHz": 15.6, "highest_NQR_line_MHz": 3.16}, "Au": {"Vzz_1e21_V_per_m2": -21.2, "asymmetry": 0.0, "Vzz_axis": "along c", "isotope": "197Au", "quadrupole_coupling_size_MHz": 280, "highest_NQR_line_MHz": 140}, "Ga1": {"Vzz_1e21_V_per_m2": -7.68, "asymmetry": 0.0, "isotope": "69Ga", "quadrupole_coupling_size_MHz": 31.7, "highest_NQR_line_MHz": 15.9}, "Ga2": {"Vzz_1e21_V_per_m2": 0.38, "asymmetry": 0.95, "isotope": "69Ga", "quadrupole_coupling_size_MHz": 1.59, "highest_NQR_line_MHz": 0.905}, "Al1": {"Vzz_1e21_V_per_m2": -1.95, "asymmetry": 0.0, "isotope": "27Al", "quadrupole_coupling_size_MHz": 6.91, "highest_NQR_line_MHz": 2.07}, "Al2": {"Vzz_1e21_V_per_m2": -1.92, "asymmetry": 0.0, "isotope": "27Al", "quadrupole_coupling_size_MHz": 6.82, "highest_NQR_line_MHz": 2.05}, "Al3": {"Vzz_1e21_V_per_m2": -1.0, "asymmetry": 0.04, "isotope": "27Al", "quadrupole_coupling_size_MHz": 3.55, "highest_NQR_line_MHz": 1.06}}}, "ground_state": {"method": "r²SCAN", "program": "dft", "energy_above_hull_meV_per_atom": 41, "magnetic_order": "none"}, "notes_on_the_results": {"notes": ["By Löwdin's projections in the DFT code, Au's d orbitals hold 9.54 electrons, and dxy + dx²−y² − (dxz + dyz)/2 − dz² is +0.01, with z along the axis of Vzz. These counts move charge from anions to cations, so they compare only between sites with like neighbours, and to about 0.03 electron. A positive imbalance makes Vzz more positive, but uneven p orbitals, which aren't counted, often outweigh it.", "The gradient at Au is less sure than the known error says. Those of linear gold(I) were 11 to 38% too small, and those of square-planar gold(III) up to 1.9 mm/s off, most of all where the measured one is near zero.", "At La, Ga1, Ga2, Al1, Al2 and Al3, a coarser mesh of k-points may change the gradient by up to a quarter, or by 0.04 × 10²¹ V/m² where it is small.", "Where the asymmetry is near 1, Vzz's sign and axis say little."]}, "run_times": {"this_property": ["r²SCAN single point with electric field gradients (10 atoms, 1,960 k-points): 73 s on 4 vCPUs (Intel Xeon).", "r²SCAN single point with electric field gradients on a coarser k-mesh as a check (10 atoms, 968 k-points): 61 s on 4 vCPUs (Intel Xeon).", "r²SCAN single point (10 atoms, 432 k-points): 27 s on 4 vCPUs (AMD EPYC).", "Together these used 11 vCPU-minutes."]}}